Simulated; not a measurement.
{"formula": "Sr3Ag2In4", "space_group": "C2/m", "property": "plasma frequency and Fermi velocity", "method": {"name": "r²SCAN", "program": "The DFT code and BoltzTraP2 26.3.1", "known_error": "In our tests on 28 metals, its plasma frequencies missed the measured ones by 13% in the median and were mostly too high, most of all in the magnets Fe and FeSn, at 1.7 and 2.6 times the measured."}, "notes": ["BoltzTraP2 interpolated the bands from 1691 irreducible k-points. The sums over the Fermi surface are at 300 K, without spin–orbit coupling. The plasma frequency is Drude's, unscreened. All electrons are taken to have one mean free path λ, which isn't calculated. Correlations that make electrons heavier are left out."], "values": {"plasma_frequency_eV": 3.26, "rms_fermi_velocity_1e5_m_per_s": 5.1, "resistivity_times_mean_free_path_1e-16_ohm_m2": 25.8, "lowest_plasma_frequency_eV": 2.39, "highest_plasma_frequency_eV": 3.97, "resistivity_times_mean_free_path_along_best_axis_1e-16_ohm_m2": 17.2, "resistivity_times_mean_free_path_along_worst_axis_1e-16_ohm_m2": 46.4}, "structure": {"cell": {"a": 11.835, "b": 4.913, "c": 9.584, "beta": 112.77}, "sites": [["Sr", "2a", 0, 0, 0], ["Sr", "4i", 0.3181, 0, 0.3567], ["Ag", "4i", 0.4066, 0, 0.7362], ["In", "4i", 0.0187, 0, 0.3564], ["In", "4i", 0.2574, 0, 0.9165]], "relaxed_in": "r²SCAN", "starting_structure": "a calculated one from the Alexandria database"}, "ground_state": {"method": "r²SCAN", "program": "dft", "energy_above_hull_meV_per_atom": 8, "magnetic_order": "none"}, "notes_on_the_results": {"notes": ["The plasma frequency is 3.97 eV along b, 3.21 at 11° from the normal to the ab plane and 2.39 at 11° from a, with a root mean square of 3.26. On their own k-mesh, these sums have 0.44 states per eV and atom at the Fermi level.", "The resistivity times λ is 17.2 × 10⁻¹⁶ Ω m² along b, 27.4 at 7° from the normal to the ab plane and 46.4 at 7° from a, with a harmonic mean of 25.8."]}, "run_times": {"this_property": ["r²SCAN single point with band energies, 7 runs (9 atoms, 192 k-points): from 11 s (bands at 224 k-points) to 46 s (bands at 1,691 k-points) on 16 vCPUs (AMD EPYC), summing to 2.9 min.", "BoltzTraP2, band interpolation and Boltzmann transport, 4 runs (9 atoms, 6 bands): from 4 s (85 irreducible k-points) to 14 s (1,691 irreducible k-points) on 4 vCPUs (AMD EPYC), summing to 29 s.", "Together these used 48 vCPU-minutes."]}}